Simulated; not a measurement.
{"material": "amorphous Sb₂₇Ge₈Se₅₇Te₈", "family": "infrared chalcogenide glasses", "design": {"base": "Se", "second": "Te", "second_percent": 8, "third": "Ge", "third_percent": 8, "fourth": "Sb", "fourth_percent": 27}, "nominal_atomic_percent": {"Ge": 8.0, "Sb": 27.0, "Se": 57.0, "Te": 8.0}, "method": "One cell of this glass, which learned potentials quenched from the melt and DFT then relaxed. One cell's values scatter about the glass's. The melts were cooled under a load, which was chosen to bring six trial glasses near their measured densities. So fast a quench leaves more disorder than a real glass has, and the composition may really crystallise or unmix. VASP then calculated the cells in r²SCAN+rVV10 at one k-point, without spin. A learned potential proposes how the ions follow a strain or a field, and directions in which it slides are pinned. That can leave one cell's modulus a fifth too high. The moduli are Voigt's averages, an upper bound. Neighbours are counted within 0.4 Å of the sum of their covalent radii but not across four-membered rings, and their means are over the atoms. The mean bond length averages each kind of bond's median. The formation energy is from the elements' crystals and molecules, with no correction. The electrons' responses are plain r²SCAN's. The spectrum is of independent electrons on a finer mesh, with the empty bands raised by HSE06's shift. Tauc's line is fitted where α is 100,000 to 400,000 per cm. The index is at 1550 nm, from that spectrum alone. The index leaves out the defects' absorption, below the Tauc gap or under 0.25 eV in r²SCAN. A nearly gapless cell's index can be a fifth from the others'.", "check_against_measurements": {"summary": "Against measurements on chalcogenide films and glasses, this method's mean error, and its root-mean-square error in a change, were: density 3% low and 4% (32 cases, and 1 with no value); Young's modulus 14% low and 20% (32 cases); index 7% high and 11% (18 cases); dielectric constant κ 4% high and 24% (8 cases, and 2 with no value); Tauc gap 22% low and 29% (27 cases). Over amorphous materials of all sorts, they were 1% high and 2% for 50 bond lengths, and 1% high and 13% for 53 coordination numbers. Between like materials the Tauc gap did no better than predicting no change. There were too few cases to judge dielectric constant κ. No formation energy or thermal conductivity was compared.", "properties": {"density": {"bar": "met", "least_change_taken_as_resolved": "10%"}, "Young's modulus": {"bar": "missed, with an error in a change of 20%, against a bar of 13% and 44% for predicting no change", "least_change_taken_as_resolved": "22%"}, "refractive index": {"bar": "missed, with an error in a change of 11%, against a bar of 3.5% and 22% for predicting no change", "least_change_taken_as_resolved": "13%"}, "mean bond length": {"bar": "missed, with an error in a change of 2.7% among films, against a bar of 2% and 22% for predicting no change", "least_change_taken_as_resolved": "4%"}, "mean coordination number": {"bar": "missed, with an error in a change of 13% (15% among films), against a bar of 10% and 69% for predicting no change", "least_change_taken_as_resolved": "17%"}}, "failed": {"Tauc gap, between like materials": "an error in a change of 29%, against a bar of 9% and 24% for predicting no change"}}, "atoms_in_the_cell": {"Ge": 8, "Sb": 28, "Se": 58, "Te": 8}, "density_g_per_cm3": 4.925, "youngs_modulus_gpa": 18.82, "mean_coordination": 2.549, "mean_bond_length_angstrom": 2.584, "formation_energy_ev_per_atom": -0.155, "bulk_modulus_gpa": 14.854, "shear_modulus_gpa": 7.301, "failures": [], "structure_from_the_learned_potential": {"cubic_cell_side_angstrom": 14.641, "positions_angstrom": {"Ge": [[6.653, 11.914, 8.048], [0.757, 4.924, 1.158], [12.512, 13.495, 6.542], [4.8, 4.788, 9.861], [4.977, 3.717, 5.015], [1.582, 0.178, 10.129], [0.186, 1.344, 0.969], [11.592, 8.85, 14.279]], "Sb": [[8.496, 4.088, 2.655], [7.502, 4.462, 13.57], [0.979, 7.754, 9.218], [10.194, 1.465, 13.36], [2.855, 8.975, 12.216], [6.963, 7.164, 10.828], [12.172, 6.392, 2.212], [1.985, 12.478, 13.664], [3.33, 2.659, 12.478], [2.582, 3.075, 7.219], [6.683, 0.47, 12.608], [6.267, 7.818, 4.368], [4.32, 5.519, 1.903], [12.173, 5.671, 9.258], [9.12, 10.984, 10.217], [1.318, 13.25, 5.671], [13.182, 10.354, 3.527], [10.401, 8.08, 7.324], [13.067, 13.678, 13.482], [4.636, 0.002, 3.523], [4.348, 10.265, 0.844], [9.168, 14.42, 7.165], [7.866, 12.77, 4.639], [11.076, 2.3, 5.163], [14.456, 7.12, 13.03], [1.528, 11.395, 9.446], [9.402, 9.251, 2.956], [12.836, 2.048, 9.315]], "Se": [[5.238, 9.177, 13.273], [4.692, 2.449, 10.25], [5.212, 2.001, 14.166], [13.38, 4.023, 7.667], [8.341, 2.188, 11.549], [2.75, 4.464, 4.95], [14.322, 1.296, 13.314], [11.661, 3.516, 11.029], [2.468, 0.778, 4.663], [1.728, 10.143, 0.181], [9.946, 5.598, 7.817], [11.221, 14.2, 11.783], [3.025, 5.377, 8.392], [6.84, 5.451, 8.87], [5.507, 2.421, 3.074], [7.297, 14.038, 9.002], [11.83, 8.12, 4.203], [3.267, 11.49, 11.453], [8.326, 0.068, 14.565], [13.408, 11.31, 6.153], [14.624, 9.604, 10.773], [8.899, 6.125, 12.188], [6.053, 11.071, 3.731], [14.512, 13.184, 10.422], [11.02, 11.072, 13.677], [1.948, 2.852, 1.353], [3.113, 0.095, 12.005], [11.984, 7.533, 12.353], [3.514, 8.463, 9.714], [1.111, 13.867, 1.686], [4.344, 12.774, 0.085], [9.133, 1.699, 3.557], [9.675, 8.461, 9.842], [12.942, 7.815, 7.599], [2.432, 6.378, 0.281], [9.731, 2.301, 7.444], [3.929, 7.656, 3.311], [11.175, 13.449, 8.494], [13.505, 8.764, 0.986], [6.736, 5.324, 5.166], [8.496, 11.18, 6.65], [12.816, 1.932, 2.065], [9.74, 4.034, 0.312], [14.332, 13.174, 3.4], [5.982, 14.251, 5.73], [11.155, 14.257, 4.778], [4.876, 5.774, 12.013], [5.133, 2.504, 7.03], [14.462, 5.443, 3.263], [10.704, 11.426, 2.909], [0.508, 5.808, 10.871], [0.778, 2.371, 10.119], [9.758, 7.839, 0.759], [10.398, 5.198, 4.012], [14.276, 0.409, 6.729], [6.574, 10.581, 10.008], [13.713, 4.842, 14.163], [2.581, 10.847, 4.126]], "Te": [[6.637, 6.579, 0.818], [5.249, 8.447, 6.958], [11.555, 14.52, 1.204], [0.972, 9.035, 4.682], [8.626, 10.62, 12.958], [7.367, 10.95, 1.489], [4.569, 11.075, 6.582], [3.131, 13.942, 8.288]]}}, "structure_relaxed_by_dft": {"cubic_cell_side_angstrom": 14.788, "positions_angstrom": {"Ge": [[6.755, 12.069, 8.158], [0.855, 4.763, 1.1], [12.756, 13.722, 6.902], [4.869, 4.761, 9.998], [5.058, 3.876, 5.059], [1.414, 0.145, 10.105], [0.221, 1.208, 0.938], [11.697, 9.27, 14.663]], "Sb": [[8.712, 3.98, 2.712], [7.56, 4.417, 13.756], [0.894, 7.784, 9.33], [10.295, 1.453, 13.418], [2.948, 9.034, 12.266], [7.054, 7.12, 10.995], [12.424, 6.074, 2.21], [2.179, 12.656, 13.685], [3.338, 2.529, 12.504], [2.709, 3.117, 7.335], [6.785, 0.429, 12.617], [6.333, 8.19, 4.441], [4.405, 5.77, 2.137], [12.108, 5.757, 9.427], [9.169, 10.994, 10.492], [1.132, 13.571, 5.683], [13.215, 10.694, 3.319], [10.489, 8.229, 7.479], [13.174, 13.721, 13.634], [4.589, 0.162, 3.537], [4.736, 10.525, 0.553], [9.256, 14.559, 7.212], [7.784, 12.942, 4.705], [11.404, 1.972, 5.112], [14.599, 7.239, 13.301], [1.343, 11.444, 9.495], [9.852, 8.505, 3.433], [12.89, 2.151, 9.326]], "Se": [[5.403, 9.267, 13.157], [4.735, 2.409, 10.297], [5.221, 1.904, 14.17], [13.458, 4.223, 7.834], [8.425, 2.179, 11.617], [2.785, 4.493, 5.035], [14.55, 1.134, 13.423], [11.689, 3.543, 11.077], [2.388, 0.921, 4.65], [2.179, 10.328, 0.344], [9.978, 5.749, 7.815], [11.414, 14.349, 11.89], [3.016, 5.378, 8.618], [6.911, 5.409, 9.021], [5.554, 2.556, 3.106], [7.385, 14.23, 9.049], [12.429, 8.055, 4.075], [3.218, 11.556, 11.445], [8.419, 0.027, 14.599], [13.983, 11.722, 6.717], [14.715, 9.654, 10.879], [8.971, 6.123, 12.42], [6.021, 11.134, 3.885], [14.544, 13.269, 10.492], [10.824, 11.382, 14.038], [2.043, 2.697, 1.212], [3.142, 14.761, 11.8], [12.143, 7.914, 12.761], [3.492, 8.428, 9.829], [1.013, 13.842, 1.681], [4.569, 13.041, 14.609], [9.383, 1.554, 3.531], [9.723, 8.496, 10.028], [13.014, 7.928, 7.713], [2.512, 6.301, 0.374], [10.082, 2.236, 7.406], [4.098, 8.166, 3.11], [11.198, 13.548, 8.649], [13.781, 9.869, 0.882], [6.719, 5.564, 5.102], [8.506, 11.36, 6.679], [12.983, 1.882, 1.999], [9.847, 4.003, 0.359], [14.205, 13.471, 3.368], [5.865, 14.386, 5.76], [11.434, 14.081, 4.953], [4.957, 5.726, 12.165], [5.263, 2.636, 7.05], [14.606, 5.02, 3.234], [9.96, 11.072, 3.027], [0.341, 5.961, 11.107], [0.683, 2.346, 10.202], [10.048, 7.859, 0.91], [10.692, 5.164, 3.992], [14.349, 0.686, 6.825], [6.63, 10.732, 10.091], [13.961, 4.829, 14.22], [2.416, 11.54, 4.288]], "Te": [[6.743, 6.537, 0.835], [5.194, 8.544, 6.994], [11.618, 14.664, 1.138], [0.817, 9.652, 4.464], [8.491, 10.78, 13.209], [7.623, 10.693, 1.81], [4.634, 11.228, 6.785], [2.88, 13.988, 8.163]]}}, "run_times": ["melt and quench on a learned NEP in LAMMPS, and an anneal on PET-MAD-S 1.6, 6 runs (98 to 102 atoms): 702 to 766 s each on 4 vCPUs (Intel Xeon).", "r²SCAN+rVV10 relaxation in VASP, 6 runs (98 to 102 atoms): 757 to 1,343 s each on 16 vCPUs (AMD EPYC, Intel Xeon).", "r²SCAN response to a field in VASP, 3 runs (98 to 102 atoms): 1,241 to 2,827 s each on 16 vCPUs (AMD EPYC, Intel Xeon).", "r²SCAN+rVV10 force constants in VASP, 3 runs (98 to 102 atoms): 472 to 1,036 s each on 16 vCPUs (AMD EPYC).", "r²SCAN+rVV10 elastic constants in VASP, 6 runs (98 to 102 atoms): 633 to 1,860 s each on 16 vCPUs (AMD EPYC, Intel Xeon).", "HSE06 levels in VASP, 4 runs (98 to 102 atoms): 193 to 251 s each on 16 vCPUs (AMD EPYC, Intel Xeon).", "r²SCAN optical spectrum in VASP, 4 runs (98 to 102 atoms): 453 to 762 s each on 16 vCPUs (AMD EPYC, Intel Xeon).", "r²SCAN response to a field in VASP, with no result: 4,746 s on 16 vCPUs (Intel Xeon)."]}